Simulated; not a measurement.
{"material": "amorphous Hf₀.₆Ge₀.₄O₂ on GaN", "family": "amorphous insulators on GaN and silicon carbide", "design": {"channel": "GaN", "host": "Hf", "guest": "Ge", "share": 0.4, "nitrogen": 0}, "what": "band alignment of amorphous Hf₀.₆Ge₀.₄O₂ on GaN(0001)", "method": "The line-up is the mean of 10 stacks in r²SCAN, and the insulator's edges are the median of 6 vibrating cells in dielectric-dependent PBE0. All were quenched with the learned potential PET-MAD. The channel's edges are HSE06's, with spin–orbit coupling. The code is our DFT code, but for the channel's lattice and spin–orbit shift and the permittivity, which are VASP's. The interfaces are abrupt, with no interlayer. A stack has a gap if r²SCAN gives it over 0.3 eV at its one k-point. The others are averaged in, and the barriers are unsound if they are the majority. The optical permittivity is from r²SCAN in VASP.", "check_against_measurements": {"summary": "Barriers for holes were compared with 18 photoemission values from three groups, mostly of simple oxides on GaN. A change of insulator within one group's values was 0.63 eV off, against 1.03 eV for predicting no change, but among the metal oxides alone it was hardly better than predicting no change. Barriers for electrons failed the same check (1.6 eV off, no better than no change), and oxynitrides, the interface's own dipole and the other properties are unchecked.", "properties": {"barrier for holes": {"bar": "missed, with an error in a change of 0.63 eV, where 0.5 was allowed and predicting no change gives 1.03", "least_change_taken_as_resolved": "0.65 eV"}}, "failed": {"barrier for electrons": "an error in a change of 1.63 eV, against a bar of 0.50 and 1.60 for predicting no change"}}, "known_limit": "Against 12 measured cases on GaN and SiC, ten of this method's conduction edges were within about 0.8 eV, as often high as low. MgO's was about 3 eV too low, and that of an oxide of Al and Ti 1.5 eV too high. So a change in the barrier for electrons between insulators was no better than predicting none.", "caveats": ["By our own rule, a cell is partly crystallised if its cations' strongest Bragg peak is over half a perfect crystal's. Glassy ones have 0.15 to 0.4 of it, and some lie between.", "The hybrid's gaps of these glasses can miss those of real films by about 2 eV either way. Silica's is 9.9 eV against a measured 8.9 (Afanas'ev and Stesmans, 2000), and MgO's barriers on GaN are 2.3 eV for holes and 0.1 for electrons, against a measured 1.2 and 2.8 (Supardan and colleagues, 2019)."], "against_photoemission": "This very pair wasn't compared. In the check's HfO₂ on GaN, the barrier for holes is 0.31 eV above the median of 2 series of measurements (whose values span 1.3 eV). This design may miss by another amount.", "percent_of_stacks_with_a_gap": 100.0, "channel_gap_ev": 3.154, "values": {"electron_barrier_ev": 1.644, "hole_barrier_ev": 1.443, "insulator_gap_ev": 6.241, "density_g_cm3": 6.587, "optical_permittivity": 3.379}, "standard_errors_of_sampling": {"electron_barrier_ev": 0.099, "hole_barrier_ev": 0.109, "insulator_gap_ev": 0.154, "density_g_cm3": 0.17, "optical_permittivity": 0.089}, "partly_crystallised_but_counted_with_the_rest": {"stacks": "0 of 10", "cells_of_the_glass": "0 of 6"}, "definitions": "The barrier for holes is the channel's valence edge less the insulator's, and that for electrons is the insulator's conduction edge less the channel's. By our own rule, the glass's valence edge passes over one filled level for every 20 anions, which in oxides usually puts it 0.2 to 0.7 eV under the highest, and with nitrogen can put it further. Its conduction edge passes over up to as many empty levels that are spread over fewer than ten atoms.", "run_times": ["r²SCAN and HSE06 on the channel's crystal in our DFT code (4 atoms): 11 s on 16 vCPUs (Intel Xeon).", "melt, quench and vibrations of the glass with PET-MAD, 6 runs (105 atoms): 2,201 to 2,334 s each on 4 vCPUs (AMD EPYC).", "r²SCAN relaxation of the glass in our DFT code, 6 runs (105 atoms): 218 to 777 s each on 16 vCPUs (AMD EPYC, Intel Xeon).", "levels of the glass in our DFT code, once with HSE06 and twice with dielectric-dependent PBE0, 6 runs (105 atoms): 454 to 1,635 s each on 16 vCPUs (AMD EPYC, Intel Xeon).", "melt and quench of the insulator on the channel with PET-MAD, 10 runs (288 atoms): 1,065 to 1,591 s each on 16 vCPUs (AMD EPYC).", "r²SCAN relaxation of the stack in our DFT code, 10 runs (378 atoms): 314 to 1,079 s each on 16 vCPUs (AMD EPYC, Intel Xeon)."]}